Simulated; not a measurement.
{"property": "adsorption energy", "adsorbate": "AsH3", "adsorbate_name": "arsine", "adsorbate_formula": "H3As", "surface": "TiN(111), with a full layer of O in the places of the next N", "series": ["Adsorption of the hydrides of Ge, As, Se and Br on TiN(111), with a full layer of O in the places of the next N, changing the element", "Adsorption of the hydrides of group 15 on TiN(111), with a full layer of O in the places of the next N, changing the element", "Adsorption of AsH3 on TiN(111), changing how the surface is ended"], "definition": "The energy of the slab with one adsorbate, less those of the relaxed clean slab and the free adsorbate, so that a negative one means binding. It has no zero-point, thermal or spin–orbit term.", "method": "Plane-wave PAW DFT, with a dipole correction and Gaussian smearing of 0.2 eV, extrapolated to none. r²SCAN+rVV10 relaxed the slabs at a cutoff of 570 eV with a shifted 2×2 mesh, and their energies are single points with a shifted 3×3 mesh. rev-vdW-DF2 and vdW-DF2 each relaxed the lowest structure and its references again, with no search of its own (so a looser form may be lower in it) and with the slab scaled to its own lattice, at 510 eV (570 for vdW-DF2). The free adsorbate is in a box, at Γ with 0.01 eV of smearing. The DFT code's cutoffs are the middle of a smooth edge, and its single points have its search for lower electronic states. The slab's runs have no spin.", "slab": "The slab was cut from the bulk crystal, with 7 atomic layers, of which 4 are Ti. The lowest 3 are held at the bulk's places. A held layer of O covers its back. Its cell has 48 Ti, 36 N and 24 O, and one adsorbate on one side, which is 1.08 per nm².", "search": "The learned potential PET-MAD with D3 and another learned potential proposed poses from 208 starts and 48 further moves. DFT took a few steps in 10 trials, and went on to relax 4. The search was for the whole molecule, and didn't look for its reactions, whose products may lie much lower. Starts were put in contact, so a barrier may lie between the gas and a structure here.", "known_errors": "This sort of face wasn't checked against measurements. On others r²SCAN+rVV10 mostly bound small adsorbates too strongly, with mean errors of 23% for atoms, radicals and CO on bare metals, 31% for other molecules there and 41% on bare conducting compounds. Against the RPA on its own structures, on Cu, Ru, Mo and TiN, r²SCAN+rVV10 bound molecules more strongly by 0.42 eV on average (44%, in 38 cases), and atoms and radicals by 0.45 eV (12%, in 17). rev-vdW-DF2 did so by 21% and 13%. In 70 random cases, two searches that were at least as thorough as this one differed by over 0.05 eV in five (by up to 1.2 eV, or about 50%), and in a sixth only one of them found a minimum with the molecule whole. So a lower structure is missed in a few per cent or more. In 25 cases, 1.3 to 2 times the area moved the energy by 0.02 eV on average (1%), and 0.19 at most. On ten metallic faces two more held layers moved CO's and O's energies by 0.06 eV on average (2%), and by 0.13 at most.", "notes": ["The full, ordered layer is an idealised ending."], "adsorption_energy_eV": {"r²SCAN+rVV10": -0.21, "rev-vdW-DF2": -0.18, "vdW-DF2": -0.23}, "agreement": "The 3 functionals agree on the sign. They span 0.05 eV, or 24% of r²SCAN+rVV10's value.", "in_r²SCAN+rVV10": {"geometry": {"about": "A bond here is a distance within 0.4 Å of the sum of two covalent radii, or 0.3 Å with H.", "binding": "No atom of it is within bonding distance of the surface, and it has no ordinary hydrogen bond.", "pair_that_comes_nearest_to_a_bond_ang": {"adsorbate As to surface O": 3.12}, "height_of_its_lowest_As_over_the_outermost_O_ang": 3.04, "its_most_changed_bonds_free_and_adsorbed_ang": {"As–H": [[1.516, 1.518], [1.516, 1.517], [1.516, 1.517]]}, "largest_move_in_the_slab_but_for_H_ang": {"O": 0.01}, "shortest_distance_to_its_periodic_images_ang": 8.21}, "parts_of_the_energy_eV": {"straining_the_slab": 0.0, "straining_the_adsorbate": 0.0, "joining_the_two_in_those_shapes": -0.21}, "rVV10's_term_within_the_whole_eV": -0.15, "bader_charges_e": {"net_on_the_adsorbate's_atoms": 0.02}, "dipole_of_the_free_adsorbate_debye": 0.24, "work_function_clean_and_covered_eV": [5.64, 5.61], "vibrations": {"about": "Harmonic and unscaled. The slab is fixed. Modes against the surface are rough, and those under 100 cm⁻¹ aren't listed.", "free_per_cm": [2204, 2204, 2187, 1021, 1020, 929], "adsorbed_per_cm": [2197, 2195, 2177, 1018, 1015, 923, 172, 162], "change_of_zero_point_energy_on_adsorption_eV": 0.02}, "structure": {"about": "In Å, from the slab's nearest atom, with z along the outward normal.", "cell_ang": [[10.347, 0.0, 0.0], [-5.174, 8.961, 0.0], [0.0, 0.0, 26.0]], "adsorbate": ["As -2.10 2.00 3.04", "H -3.28 1.05 2.89", "H -1.13 0.93 2.57", "H -1.91 1.61 4.49"], "nearest_atoms_of_the_slab": ["O 0.00 0.00 0.00", "O -2.59 1.49 -0.01", "O 0.00 2.99 0.00", "O -5.17 0.00 0.00", "Ti -1.72 0.01 -0.93", "O -2.59 -1.49 0.00", "O -2.59 4.48 0.00", "O -5.17 2.99 0.00", "Ti -4.31 1.50 -0.93", "Ti 0.87 1.50 -0.93"]}}, "as_the_other_functionals_relaxed_it": {"rev-vdW-DF2": {"lattice_longer_by_percent": 0.1, "distance_from_its_As_to_O_ang": 3.16}, "vdW-DF2": {"lattice_longer_by_percent": 2.5, "distance_from_its_As_to_O_ang": 3.25}}, "orbital_levels_from_the_vacuum_eV": {"about": "An empty level within 1.2 eV of the vacuum is left out.", "r²SCAN+rVV10": {"free_adsorbate": {"highest_filled": -7.06}}}, "runs_below": "They are those on the slab with its adsorbate, and any that ran out of memory. The references' had like inputs, and are left out with their warnings. The first steps were stopped after six on purpose, which the DFT code can call a failure.", "run_times": ["relaxations with a learned potential, and not DFT (112 atoms): 20 s on one shared H100.", "search for poses with the learned potential PET-MAD-S 1.6.0 and D3 (112 atoms): 1,142 s on 16 vCPUs (AMD EPYC).", "r²SCAN+rVV10 first steps from several poses in the DFT code, 3 runs (112 atoms): 642 to 1,434 s each on 8 vCPUs (Intel Xeon).", "r²SCAN+rVV10 relaxation, 2 runs (112 atoms): 78 to 226 s each on 8 vCPUs (AMD EPYC, Intel Xeon).", "r²SCAN+rVV10 forces at displaced structures, for vibrations, in the DFT code (112 atoms): 1,269 s on 8 vCPUs (AMD EPYC).", "r²SCAN+rVV10 single point, 4 runs (112 atoms): 356 to 748 s each on 8 vCPUs (AMD EPYC, Intel Xeon).", "rev-vdW-DF2 relaxation (112 atoms): 690 s on 8 vCPUs (Intel Xeon).", "rev-vdW-DF2 single point (112 atoms): 118 s on 8 vCPUs (Intel Xeon).", "vdW-DF2 relaxation (112 atoms): 1,005 s on 8 vCPUs (AMD EPYC).", "vdW-DF2 single point (112 atoms): 239 s on 8 vCPUs (Intel Xeon)."]}